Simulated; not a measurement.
{"formula": "TiSb", "space_group": "P2_13", "property": "Bader charges", "method": {"name": "r²SCAN, with Bader's analysis of the density", "program": "our DFT code", "known_error": "In our tests on over 100 crystals, our DFT code's and VASP's mean charges of an element differed by 0.01 e in the median, and by about 0.3 e at most, in perchlorates, where our DFT code's match a calculation with all the electrons."}, "notes": ["A Bader charge is not an oxidation state: in a salt it's usually smaller, and in an alloy it also counts how the atoms share the space.", "Our own script averages the atoms' charges, and gives any maximum of the density on a bond between two like atoms of a non-metal or metalloid to those atoms.", "Electrons between the atoms, as in an electride, count as an atom's unless the density has a maximum there.", "The values leave out spin–orbit coupling."], "structure": {"cell": {"a": 5.393}, "sites": [["Ti", "4a", 0.109, 0.109, 0.109], ["Sb", "4a", 0.4079, 0.4079, 0.4079]], "relaxed_in": "r²SCAN", "starting_structure": "a calculated one from the Open Quantum Materials Database"}, "values": {"mean_charges_e": {"Ti": 1.15, "Sb": -1.15}, "mean_basin_volumes_Å3": {"Ti": 12.2, "Sb": 27.0}}, "ground_state": {"method": "r²SCAN", "program": "our DFT code", "energy_above_hull_meV_per_atom": 34, "magnetic_order": "none"}, "notes_on_the_results": {"notes": ["The remaining notes are on the crystal's structure and ground state.", "The crystal lies 34 meV per atom above another structure of this formula, a measured one (COD 1531830) in space group P6_3/mmc."]}, "run_times": {"this_property": ["Our DFT code, r²SCAN single point with Bader charges (8 atoms, 9×9×9 k-mesh): 25 s on 4 vCPUs (AMD EPYC)."]}}